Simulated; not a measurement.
{"formula": "Cs2LiLa(BO3)2", "space_group": "Pbcm", "property": "effective masses", "method": {"name": "r²SCAN without spin–orbit coupling or phonons, as the bare bands' conductivity masses, averaged over each edge's carriers at 300 K", "program": "The DFT code and BoltzTraP2 26.3.1", "known_error": "We have no test on bands as narrow as its holes', whose masses depend strongly on the functional, and whose real carriers often hop as small polarons, while in our tests the electrons' masses of 12 semiconductors were 8% off HSE06's."}, "notes": ["A carrier's mass is the harmonic mean over directions.", "The distance to the next band is the least at one k-point, among the states within 0.1 eV of the edge.", "A density-of-states mass gives the effective density of states at 300 K, and can lie under the conductivity mass where a band isn't parabolic.", "The remaining notes are on the crystal's structure and ground state.", "The gap in r²SCAN is typically 20 to 30% too narrow, by our tests."], "structure": {"cell": {"a": 7.301, "b": 10.066, "c": 10.416}, "sites": [["Cs", "8e", 0.2253, 0.0763, 0.0533], ["Li", "4d", 0.055, 0.3373, 0.25], ["La", "4d", 0.3561, 0.7253, 0.25], ["B", "4c", 0.8169, 0.25, 0], ["B", "4d", 0.3434, 0.4289, 0.25], ["O", "4c", 0.626, 0.25, 0], ["O", "4d", 0.191, 0.51, 0.25], ["O", "4d", 0.3194, 0.2924, 0.25], ["O", "4d", 0.484, 0.9839, 0.25], ["O", "8e", 0.094, 0.7115, 0.6101]], "relaxed_in": "r²SCAN", "starting_structure": "a measured one from the Crystallography Open Database"}, "values": {"electron_mass_mₑ": 1.3, "electron_masses_by_direction_mₑ": {"along c": 1.2, "along a": 1.3, "along b": 1.7}, "electron_density_of_states_mass_mₑ": 1.1, "effective_density_of_conduction_states_at_300_K_per_cm3": 2.8e+19, "conduction_bottom_at": "Γ", "distance_to_the_next_conduction_band_eV": 0.04, "hole_mass_mₑ": 3.2, "hole_masses_by_direction_mₑ": {"along a": 2.0, "along b": 4.0, "along c": 5.4}, "hole_density_of_states_mass_mₑ": 3.5, "effective_density_of_valence_states_at_300_K_per_cm3": 1.6e+20, "valence_top_at": "Γ", "distance_to_the_next_valence_band_eV": 0.0}, "ground_state": {"method": "r²SCAN", "program": "dft", "energy_above_hull_meV_per_atom": 0, "magnetic_order": "none"}, "run_times": {"this_property": ["r²SCAN single point with band energies, 6 runs (48 atoms, 16 k-points): from 19 s (bands at 20 k-points) to 1.7 min (bands at 320 k-points) on 16 vCPUs (AMD EPYC), summing to 5.7 min.", "r²SCAN single point with band energies (48 atoms, 16 k-points, bands at 1 k-point): 23 s on 4 vCPUs (AMD EPYC).", "BoltzTraP2, band interpolation and Boltzmann transport (48 atoms, 29 bands, 325 irreducible k-points): 10 s on 4 vCPUs (AMD EPYC).", "Together these used 94 vCPU-minutes."]}}